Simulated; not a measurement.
{"formula": "CaNiPtGe2", "space_group": "I-4m2", "property": "relaxed structure and formation energy", "method": {"name": "r²SCAN", "program": "dft", "known_error": "On alloys and other crystals with few anions or none in our tests, it missed measured formation enthalpies by 0.05 eV per atom and volumes by 1.5% on average. Its competing phases and elements may have used any of our builds. Put on one zero, their energies agreed within 0.13 meV per atom in nine of ten, but about one magnetic run in fifty ended in another state."}, "notes": ["A learned potential took the relaxation's first steps, and DFT finished it. No distortion of lower symmetry was looked for, except any that an order of spins or orbitals brings, so the crystal may be unstable against one.", "The values with spin–orbit coupling rest on a further run, with no atom moved. All the others leave it out.", "The hull is built from a list of measured and predicted phases of these elements, in the same method. Most of those were relaxed by a learned potential and then loosely by DFT, which in a few left the potential's cell as it was.", "In our tests the cohesive energies of 22 transition metals missed by 0.4 eV per atom on average, and a compound carries its elements' errors in proportion.", "The states at the Fermi level are averaged over about 0.1 eV.", "The formation energy is relative to fcc Ca, ferromagnetic fcc Ni, fcc Pt and diamond Ge.", "Our list of phases has no other structure of this formula, so none was compared."], "values": {"formation_energy_eV_per_atom": -0.667, "energy_above_hull_meV_per_atom": 36, "cohesive_energy_eV_per_atom": 4.7, "band_gap_eV": 0.0, "states_at_fermi_level_per_eV_per_atom": 0.57, "unenhanced_sommerfeld_coefficient_mJ_per_K2_per_mol_of_atoms": 1.35, "density_g_per_cm3": 8.26, "volume_Å3_per_atom": 17.66, "magnetic_order": "none", "formation_energy_with_spin_orbit_eV_per_atom": -0.658, "band_gap_with_spin_orbit_eV": 0.0, "states_at_fermi_level_with_spin_orbit_per_eV_per_atom": 0.58, "dimensions_of_bonding": 3, "is_polar": false, "nearest_neighbours_Å": {"Ni–Ge": 2.44, "Pt–Ge": 2.44, "Ca–Ge": 3.21}, "neighbours": {"Ca": "8 Ge at 3.21 Å, 4 Ni at 3.29 Å and 4 Pt at 3.29 Å [2 more Ge at 3.83 Å]", "Ni": "4 Ge at 2.44 Å, 4 Pt at 2.94 Å and 4 Ca at 3.29 Å", "Pt": "4 Ge at 2.44 Å, 4 Ni at 2.94 Å and 4 Ca at 3.29 Å", "Ge": "2 Ni at 2.44 Å, 2 Pt at 2.44 Å, 1 Ge at 2.56 Å and 4 Ca at 3.21 Å [1 more Ca at 3.83 Å]"}, "lowest_mixture_of_other_formulas": [{"formula": "CaNi2Ge2", "space_group": "I4/mmm", "share_of_atoms": 0.5, "formation_energy_eV_per_atom": -0.557, "structure_is_from": "the Materials Project"}, {"formula": "CaPt2Ge2", "space_group": "P2_1/c", "share_of_atoms": 0.5, "formation_energy_eV_per_atom": -0.848, "structure_is_from": "OQMD"}], "energy_above_that_mixture_meV_per_atom": 36}, "structure": {"cell": {"a": 4.157, "c": 10.217}, "sites": [["Ca", "2a", 0, 0, 0], ["Ni", "2c", 0, 0.5, 0.25], ["Pt", "2d", 0, 0.5, 0.75], ["Ge", "4e", 0, 0, 0.3748]], "relaxed_in": "r²SCAN", "before_relaxation": {"source": "a calculated one from the Alexandria database", "space_group": "I-4m2", "cell": {"a": 4.218, "c": 10.221}, "sites": [["Ca", "2a", 0, 0, 0], ["Ni", "2c", 0, 0.5, 0.25], ["Pt", "2d", 0, 0.5, 0.75], ["Ge", "4e", 0, 0, 0.3742]]}}, "notes_on_the_results": {"notes": ["No lower state came from starting with parallel or opposed spins."]}, "run_times": {"relaxation_and_ground_state": ["The learned potential PET-OMat, first guess at the structure, which DFT may not use (5 atoms): 12 s on 4 vCPUs (AMD EPYC).", "r²SCAN single point, 11 runs: from 8 s (5 atoms, 400 k-points, light settings) to 39 s (10 atoms, 216 k-points, spin-polarised, light settings) on 4 vCPUs (AMD EPYC), summing to 2.8 min.", "r²SCAN single point (10 atoms, 256 k-points, spin-polarised, light settings): 18 s on 16 vCPUs (AMD EPYC).", "r²SCAN relaxation, 2 runs (5 atoms): 15 s (512 k-points, 5 steps) and 35 s (972 k-points, 6 steps) on 4 vCPUs (AMD EPYC).", "r²SCAN single point with band energies (5 atoms, 512 k-points, bands at 210 k-points): 18 s on 4 vCPUs (AMD EPYC).", "r²SCAN single point with density of states (5 atoms, 243 k-points, 1,944-point k-mesh for the density of states): 20 s on 4 vCPUs (AMD EPYC).", "r²SCAN+SOC single point with density of states (5 atoms, 243 k-points, 1,944-point k-mesh for the density of states): 18 s on 16 vCPUs (AMD EPYC).", "Together these used 27 vCPU-minutes."]}}